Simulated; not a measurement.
{"material": "amorphous SiO₂/largely crystalline HfO₂ with an oxide layer of 75% Sc and 25% Ga", "family": "dipole layers between amorphous silica and largely crystalline hafnia", "design": {"dopant": "Ga", "codopant": "Sc", "share": 75}, "added_cations_1e14_per_cm2": {"Ga": 1.81, "Sc": 5.44}, "method": "Learned potentials made this structure. NEP89 quenched the two films, and PET-MAD relaxed them, and then, with every mass set to 25 u, melted the middle of the stack at 5000 K, held it at 3200 K for 4.5 ps, cooled it to 1400 K in 9 ps and then to 100 K, and relaxed it. r²SCAN at 500 eV (PAW, Γ point, dipole correction) then relaxed it for up to 12 steps, towards 0.12 eV/Å. Atoms tagged 0 stayed where the potentials put them, and those tagged 2 moved as one body. The undoped stacks' and crystalline oxides' values were calculated beforehand in the DFT code, with the same PAW files. A threshold shift is the vacuum step of a blank, which is the same stack with a layer of HfO₂, less this stack's.", "check_against_measurements": "This method missed its check: for six elements, differences between mean shifts were 0.32 V off, where 0.25 was allowed and predicting no change gives 0.44. That supports a large change's direction, and not its size. The other quantities are unchecked. No measured shift was compared for Ga. Measured with Sc alone, in other stacks: −0.05 V for a whole film of its oxide, with fixed charge taken out (Adachi et al., ECS Transactions 11(4), 157, 2007).", "limits": "There is no silicon channel, gate metal or fixed charge, and the layer was put at the interface by hand. The potentials have no explicit long-range electrostatics. PET-MAD's energies favour large dipoles more than r²SCAN's do, so it probably exaggerates differences between layers. The slab's free faces can set its gap. The melt's height is fixed by an assumed volume for each oxide, which the added thickness mostly repeats.", "note": "This is one small glass. Its step scatters from glass to glass by 0.6 to 1.2 V, depending on the layer, so only the mean of many is a prediction. A state's shares are as the DFT code divides it among the atoms, and another division would give other shares.", "zero_of_the_shifts": "The blank only adds HfO₂ to HfO₂, which should shift nothing, yet its vacuum step lies 0.26 ± 0.05 V from that of the stack with no layer, for an unknown cause. So the zero of these shifts is unsure by about that much, and those from the blank were mostly more negative than the measured ones. This layer's mean shift is negative from the blank and positive from the stack with no layer, so the calculation doesn't show which way it moves a threshold.", "threshold_shift_of_all_cells_V": {"mean": -0.206, "standard_error": 0.065, "cells": 125, "mean_from_the_stack_with_no_layer": 0.062}, "r2SCAN": {"vacuum_step_hafnia_less_silica_eV": -1.888, "slab_gap_eV": 3.698, "highest_filled_state_shares": {"O": 0.95, "Si": 0.0, "Hf": 0.05, "Sc": 0.0, "Ga": 0.0}, "lowest_empty_state_shares": {"O": 0.47, "Si": 0.0, "Hf": 0.52, "Sc": 0.01, "Ga": 0.0}, "threshold_shift_V": 0.798, "largest_force_left_eV_per_angstrom": 0.175, "dopants": {"Ga": {"effective_coordination_number": 3.91, "oxygen_bond_angstrom": 1.831, "share_of_its_oxygens_on_Si": 0.88, "share_of_its_oxygens_on_Hf": 0.38}, "Sc": {"effective_coordination_number": 4.78, "oxygen_bond_angstrom": 2.065, "share_of_its_oxygens_on_Si": 0.52, "share_of_its_oxygens_on_Hf": 0.57}}, "Si_O_Si_bridges": 38, "oxygens_on_one_Si": 20, "O_O_bonds": 0}, "structure_from_the_learned_potentials": {"cell_angstrom": [10.5, 10.5, 29.0], "elements": "O O O Si O O Si Si O O O O O O Si O O Si Si O O O Si O O Si Si Si Si O O O Si Si O O O O O O O O O Si O Si O O O O O O Si Si Si O Si O Si O Si O O Si O Si Si O O O O O O O Hf Hf O O O Hf O O O Hf O Hf Hf O O O O Hf O Hf O O Hf O Hf O Hf O O Hf O Hf O O O O O O Hf O O O O Hf Hf Hf O O O O O Hf O Hf O O O Hf Hf Hf O O Hf O Hf O O O O O O O O Sc O O Sc Sc O O Ga Sc O O O O Sc Ga Sc O", "tags": "01010100010011000111100111110000001010000111001100110011100000001111001121211112211112222111111121111222212212222111221122211112121121122122112111111111111111111111", "positions_angstrom": [[1.491, 1.993, 8.972], [1.074, 3.438, 13.221], [9.067, 2.102, 5.466], [6.042, 7.11, 14.286], [9.126, 8.83, 7.624], [7.514, 7.026, 15.056], [10.117, 4.784, 8.348], [3.852, 3.66, 6.635], [1.049, 8.034, 7.691], [4.962, 8.44, 10.422], [8.272, 7.332, 5.624], [5.706, 0.946, 8.193], [7.416, 1.954, 10.133], [0.217, 10.197, 9.141], [5.2, 6.271, 7.25], [8.322, 10.027, 5.429], [3.523, 3.583, 8.196], [1.076, 0.757, 9.985], [0.825, 4.364, 14.546], [3.536, 5.418, 12.129], [0.565, 10.182, 14.656], [2.605, 4.09, 5.723], [10.39, 8.672, 8.627], [2.425, 0.004, 10.539], [9.116, 7.027, 12.324], [7.199, 2.694, 11.572], [6.03, 9.556, 10.93], [0.004, 7.402, 11.609], [1.323, 4.971, 6.098], [8.034, 4.657, 5.82], [4.728, 7.453, 6.244], [4.507, 6.543, 8.697], [7.152, 0.854, 8.944], [3.943, 8.838, 6.54], [2.664, 7.141, 10.216], [4.949, 4.838, 6.546], [9.917, 4.688, 9.893], [9.481, 3.463, 7.644], [6.614, 1.457, 5.748], [8.233, 0.871, 7.726], [0.058, 4.29, 5.358], [7.005, 9.928, 9.674], [9.702, 1.819, 14.286], [3.884, 7.853, 9.381], [1.112, 4.947, 7.726], [1.286, 8.006, 6.078], [0.372, 1.547, 11.272], [3.606, 2.279, 10.552], [4.82, 10.1, 6.113], [6.773, 6.34, 7.511], [5.89, 3.602, 11.56], [10.277, 7.86, 10.055], [9.26, 3.594, 6.027], [5.319, 1.043, 6.603], [2.702, 3.03, 9.447], [5.525, 8.616, 14.082], [3.508, 0.893, 11.431], [9.29, 6.03, 7.709], [9.034, 8.709, 6.0], [0.013, 8.662, 5.35], [8.076, 6.075, 6.627], [2.578, 8.879, 5.69], [1.52, 6.485, 5.601], [8.101, 0.973, 6.103], [7.035, 9.309, 12.134], [2.429, 5.754, 11.057], [1.016, 8.674, 14.227], [2.49, 8.415, 14.825], [3.565, 8.89, 8.119], [4.25, 2.17, 6.207], [5.018, 0.277, 11.452], [7.147, 1.84, 13.011], [6.884, 5.286, 22.944], [7.72, 10.213, 15.445], [4.172, 5.523, 23.043], [1.556, 7.252, 18.416], [5.041, 0.514, 14.742], [6.021, 1.919, 17.206], [2.904, 5.841, 17.588], [4.288, 1.621, 23.083], [8.196, 0.172, 23.085], [3.234, 0.556, 16.571], [6.036, 3.91, 19.56], [9.654, 1.53, 19.144], [5.363, 4.957, 17.368], [6.953, 7.214, 22.257], [1.39, 3.479, 21.474], [5.25, 7.236, 23.476], [10.47, 3.404, 23.063], [5.368, 7.042, 18.998], [0.582, 8.817, 17.317], [1.515, 3.765, 17.68], [5.058, 6.776, 15.612], [4.533, 2.005, 15.89], [8.32, 1.268, 20.685], [8.896, 3.427, 18.818], [9.546, 8.994, 22.878], [2.716, 6.678, 20.045], [4.189, 5.256, 19.223], [7.576, 3.655, 15.813], [7.048, 3.749, 17.703], [8.012, 7.972, 23.65], [8.299, 6.096, 21.112], [9.162, 5.023, 22.637], [5.679, 1.87, 21.65], [4.732, 8.951, 19.363], [2.702, 2.03, 22.001], [4.882, 5.31, 21.228], [2.941, 8.889, 18.308], [2.318, 4.936, 22.48], [2.967, 10.412, 23.242], [8.471, 8.927, 21.168], [6.374, 3.792, 21.495], [8.949, 0.39, 17.75], [3.448, 9.579, 20.889], [2.498, 3.928, 19.638], [10.245, 6.683, 23.123], [4.161, 8.85, 22.713], [3.777, 5.174, 15.799], [6.507, 7.108, 17.245], [4.619, 3.571, 23.558], [5.48, 10.431, 23.203], [8.007, 3.21, 22.542], [7.822, 5.733, 18.043], [0.121, 7.195, 19.814], [9.378, 5.671, 19.332], [2.045, 5.398, 14.818], [9.373, 1.715, 22.42], [8.572, 3.543, 12.011], [0.194, 0.266, 23.03], [3.262, 3.393, 16.767], [8.438, 3.142, 14.123], [6.816, 0.03, 21.577], [1.685, 10.398, 17.75], [1.008, 10.433, 19.604], [2.865, 7.264, 22.939], [1.675, 0.134, 21.51], [0.654, 3.527, 15.902], [1.282, 6.741, 21.731], [5.787, 8.685, 21.31], [0.296, 1.87, 20.922], [10.481, 4.904, 20.986], [0.824, 8.71, 21.846], [6.144, 10.355, 19.422], [5.384, 8.994, 17.212], [0.392, 5.464, 17.996], [0.928, 6.006, 11.703], [9.335, 9.32, 16.214], [0.831, 8.459, 12.588], [9.759, 4.938, 14.251], [6.7, 10.386, 13.744], [0.894, 1.29, 13.346], [0.902, 1.911, 18.051], [4.61, 3.751, 14.54], [4.964, 4.534, 12.779], [6.939, 10.398, 17.452], [6.038, 5.956, 13.217], [2.855, 1.089, 12.884], [7.945, 8.435, 17.445], [2.066, 4.318, 10.269], [0.04, 3.728, 11.401], [9.076, 6.673, 14.087], [4.144, 9.304, 15.478], [10.26, 7.807, 14.936]]}, "structure_after_r2SCAN": {"cell_angstrom": [10.5, 10.5, 29.0], "elements": "O O O Si O O Si Si O O O O O O Si O O Si Si O O O Si O O Si Si Si Si O O O Si Si O O O O O O O O O Si O Si O O O O O O Si Si Si O Si O Si O Si O O Si O Si Si O O O O O O O Hf Hf O O O Hf O O O Hf O Hf Hf O O O O Hf O Hf O O Hf O Hf O Hf O O Hf O Hf O O O O O O Hf O O O O Hf Hf Hf O O O O O Hf O Hf O O O Hf Hf Hf O O Hf O Hf O O O O O O O O Sc O O Sc Sc O O Ga Sc O O O O Sc Ga Sc O", "tags": "01010100010011000111100111110000001010000111001100110011100000001111001121211112211112222111111121111222212212222111221122211112121121122122112111111111111111111111", "positions_angstrom": [[1.491, 1.993, 8.972], [0.718, 3.259, 13.069], [9.067, 2.102, 5.466], [5.901, 7.087, 14.005], [9.126, 8.83, 7.624], [7.341, 7.065, 14.866], [10.117, 4.784, 8.348], [3.852, 3.66, 6.635], [1.049, 8.034, 7.691], [4.926, 8.42, 10.413], [8.272, 7.332, 5.624], [5.706, 0.946, 8.193], [7.448, 1.938, 10.1], [0.252, 10.202, 9.03], [5.2, 6.271, 7.25], [8.322, 10.027, 5.429], [3.523, 3.583, 8.196], [1.122, 0.69, 9.91], [0.51, 4.297, 14.317], [3.456, 5.453, 12.158], [0.721, 10.091, 14.868], [2.605, 4.09, 5.723], [10.39, 8.672, 8.627], [2.481, -0.04, 10.45], [9.002, 7.084, 12.141], [7.128, 2.697, 11.499], [6.02, 9.514, 10.868], [-0.056, 7.473, 11.583], [1.323, 4.971, 6.098], [8.034, 4.657, 5.82], [4.728, 7.453, 6.244], [4.507, 6.543, 8.697], [7.152, 0.854, 8.944], [3.943, 8.838, 6.54], [2.63, 7.138, 10.181], [4.949, 4.838, 6.546], [9.934, 4.718, 9.896], [9.481, 3.463, 7.644], [6.614, 1.457, 5.748], [8.233, 0.871, 7.726], [0.058, 4.29, 5.358], [6.994, 9.91, 9.629], [9.435, 1.241, 13.926], [3.856, 7.842, 9.363], [1.112, 4.947, 7.726], [1.286, 8.006, 6.078], [0.329, 1.359, 11.186], [3.571, 2.275, 10.574], [4.82, 10.1, 6.113], [6.773, 6.34, 7.511], [5.86, 3.632, 11.324], [10.279, 7.901, 10.035], [9.26, 3.594, 6.027], [5.319, 1.043, 6.603], [2.697, 3.049, 9.453], [5.317, 8.558, 13.788], [3.5, 0.855, 11.402], [9.29, 6.03, 7.709], [9.034, 8.709, 6.0], [0.013, 8.662, 5.35], [8.076, 6.075, 6.627], [2.578, 8.879, 5.69], [1.52, 6.485, 5.601], [8.101, 0.973, 6.103], [7.046, 9.238, 12.045], [2.354, 5.785, 11.063], [0.878, 8.581, 14.227], [2.339, 8.115, 14.707], [3.565, 8.89, 8.119], [4.25, 2.17, 6.207], [5.027, 0.258, 11.426], [6.987, 1.872, 12.926], [6.592, 5.075, 22.555], [7.44, 9.978, 15.304], [3.88, 5.312, 22.654], [1.296, 7.061, 18.064], [4.898, 0.415, 14.511], [5.75, 1.776, 16.934], [2.669, 5.679, 17.235], [3.996, 1.41, 22.694], [7.904, -0.039, 22.696], [3.074, 0.428, 16.298], [5.739, 3.694, 19.182], [9.441, 1.31, 18.783], [5.092, 4.757, 16.991], [6.661, 7.003, 21.868], [1.097, 3.268, 21.085], [4.958, 7.025, 23.087], [10.177, 3.193, 22.674], [5.051, 6.834, 18.662], [0.25, 8.557, 17.099], [1.216, 3.584, 17.286], [4.886, 6.632, 15.26], [4.306, 1.901, 15.577], [8.044, 1.057, 20.294], [8.654, 3.234, 18.478], [9.254, 8.783, 22.49], [2.461, 6.491, 19.692], [3.909, 5.058, 18.848], [7.428, 3.36, 15.527], [6.818, 3.556, 17.378], [7.72, 7.761, 23.261], [8.007, 5.886, 20.723], [8.87, 4.812, 22.248], [5.387, 1.659, 21.261], [4.4, 8.756, 18.991], [2.41, 1.819, 21.612], [4.59, 5.1, 20.84], [2.657, 8.714, 17.88], [2.025, 4.725, 22.091], [2.674, 10.202, 22.854], [8.179, 8.716, 20.779], [6.082, 3.581, 21.106], [8.636, 0.16, 17.479], [3.129, 9.36, 20.508], [2.171, 3.728, 19.224], [9.953, 6.472, 22.734], [3.869, 8.639, 22.324], [3.546, 5.08, 15.437], [6.215, 6.906, 16.965], [4.327, 3.36, 23.169], [5.188, 10.22, 22.814], [7.715, 3.0, 22.153], [7.546, 5.52, 17.673], [-0.137, 6.964, 19.476], [9.112, 5.468, 18.961], [1.726, 5.267, 14.628], [9.081, 1.504, 22.031], [8.539, 3.444, 11.938], [-0.098, 0.055, 22.641], [2.904, 3.259, 16.297], [8.545, 2.904, 14.0], [6.524, -0.18, 21.188], [1.387, 10.212, 17.235], [0.76, 10.308, 19.157], [2.573, 7.053, 22.55], [1.383, -0.077, 21.121], [0.142, 3.319, 15.546], [0.989, 6.53, 21.342], [5.494, 8.474, 20.921], [0.018, 1.658, 20.558], [10.182, 4.675, 20.598], [0.531, 8.499, 21.457], [5.761, 10.207, 19.102], [5.13, 8.816, 16.896], [0.122, 5.296, 17.604], [0.912, 6.137, 11.746], [8.941, 8.97, 16.155], [0.654, 8.639, 12.571], [9.511, 4.931, 14.028], [6.593, 10.36, 13.577], [0.761, 1.049, 13.264], [0.613, 1.73, 17.595], [4.472, 3.682, 14.253], [4.951, 4.522, 12.576], [6.61, 10.292, 17.194], [6.077, 5.929, 12.946], [2.776, 1.005, 12.832], [7.613, 8.207, 17.399], [2.039, 4.324, 10.283], [-0.06, 3.436, 11.19], [8.849, 6.637, 13.849], [3.958, 9.207, 15.214], [10.043, 7.749, 14.752]]}, "run_times": ["melt and quench of 2 cells with the learned potential PET-MAD, 64 runs (164 atoms): 4,152 to 5,146 s each on 4 vCPUs (AMD EPYC).", "r²SCAN relaxation, 127 runs (164 atoms): 97 to 1,127 s each on 16 vCPUs (AMD EPYC, Intel Xeon).", "HSE06 single point, 4 runs (164 atoms): 407 to 981 s each on 16 vCPUs (AMD EPYC, Intel Xeon)."]}